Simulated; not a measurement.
{"formula": "Tl2Cr2USe6", "space_group": "C2/m", "property": "effective masses", "method": {"name": "r²SCAN+rVV10 without spin–orbit coupling or phonons, as the bare bands' conductivity masses, averaged over each edge's carriers at 300 K", "program": "The DFT code and BoltzTraP2 26.3.1", "known_error": "Our tests don't cover masses that fail their checks, or that are from a gap under 0.1 eV."}, "notes": ["In reality an actinide's 5f bands are much changed by spin–orbit coupling and by correlation, which are left out, so the figures for any edge that is made of them are only a rough guide.", "The remaining notes are on the crystal's structure and ground state.", "A partly filled 5f shell has several states in r²SCAN, and a calculation can end in one that is up to 0.1 eV per atom above the lowest, with another gap and another ranking of the magnetic orders.", "The ground state's moments on uranium are the spins alone, without the orbital moments that spin–orbit coupling brings. The real moments on uranium, and their order, may be quite different, or they may vanish.", "r²SCAN puts the filled 5f levels of uranium too high and the empty ones too low, so the real gap may be much wider than r²SCAN's.", "r²SCAN+rVV10 can choose the wrong magnetic order, or give one to a crystal that really has none."], "caution": "Some of these results are doubtful; see the notes after them.", "structure": {"cell": {"a": 6.538, "b": 11.518, "c": 8.007, "beta": 104.69}, "sites": [["Tl", "4g", 0, 0.1562, 0], ["Cr", "4h", 0, 0.3331, 0.5], ["U", "2c", 0, 0, 0.5], ["Se", "4i", 0.3055, 0, 0.3085], ["Se", "8j", 0.2383, 0.1806, 0.6914]], "relaxed_in": "r²SCAN+rVV10", "starting_structure": "a calculated one from the Alexandria database"}, "values": {"electron_mass_mₑ": null, "hole_mass_mₑ": null}, "ground_state": {"method": "r²SCAN+rVV10", "program": "dft", "energy_above_hull_meV_per_atom": 29, "magnetic_order": "ferromagnetic"}, "notes_on_the_results": {"notes": ["Carrier masses, by BoltzTraP2 on the DFT code's bands in r²SCAN+rVV10 without spin–orbit coupling, whose gap is 0.09 eV. They are averaged over the carriers in all of a band edge's valleys at 300 K, with one relaxation time. Below, k is in the reciprocal axes of the conventional cell. The figures in these notes are only a guide, and aren't given as values.", "Electrons, whose edge lies at a point near k = (0.35, 0.98, −0.18): 0.40 mₑ at 4° from [10−1], 0.80 along b and 0.83 at 16° from [101], with a harmonic mean of 0.61. Their density-of-states mass, that of one band with both spins which would hold as many carriers as all their valleys do, is 0.61 mₑ. At the edge's own wavevector, the next band of its spin lies 0.81 eV higher. Among the states within 0.1 eV of the edge, that vertical distance falls to about 0.61 eV. The other spin's edge lies about 1.10 eV higher.", "Holes, whose edge lies at a point near k = (0.36, 0.99, −0.3): 1.35 mₑ at 4° from a, 2.92 at 4° from the normal to the ab plane and 4.58 along b, with a harmonic mean of 2.31. Their density-of-states mass, that of one band with both spins which would hold as many carriers as all their valleys do, is 1.97 mₑ. At the edge's own wavevector, the next band of its spin lies 0.29 eV lower. Among the states within 0.1 eV of the edge, that vertical distance falls to about 0.09 eV. The other spin's edge lies about 0.47 eV lower.", "With a gap under 0.1 eV the masses are unsure, since a slight error in the levels could close it, or change a light mass greatly."]}, "run_times": {"this_property": ["r²SCAN+rVV10 single point with band energies, 7 runs (11 atoms, 160 k-points, spin-polarised): from 29 s (bands at 228 k-points) to 1.9 min (bands at 320 k-points) on 16 vCPUs, summing to 6.9 min.", "BoltzTraP2, band interpolation and Boltzmann transport (11 atoms, 5 bands, 770 irreducible k-points): 29 s on 4 vCPUs (AMD EPYC).", "Together these used 1.9 vCPU-hours."]}}